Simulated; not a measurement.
{"formula": "KLuMo2O8", "space_group": "Pbcn", "property": "effective masses", "method": {"name": "r²SCAN without spin–orbit coupling or phonons, as the bare bands' conductivity masses, averaged over each edge's carriers at 300 K", "program": "The DFT code and BoltzTraP2 26.3.1"}, "notes": ["A carrier's mass is the harmonic mean over directions.", "The distance to the next band is the least at one k-point, among the states within 0.1 eV of the edge.", "r²SCAN puts lutetium's filled 4f level too high, so it may form the valence top here or mix into it, where a real crystal's doesn't.", "Values are capped at 50 mₑ. A heavier mass is only rough, and the interpolation's noise can make it far too light.", "The remaining notes are on the crystal's structure and ground state.", "In a wide-gap oxide of Ti, V, Nb, Ta, Mo or W, the gap in r²SCAN is typically 0 to 15% below the measured edge of absorption, by our tests."], "caution": "Some of these results are doubtful; see the notes after them.", "values": {"electron_mass_mₑ": 5.2, "electron_masses_by_direction_mₑ": {"along c": 3.7, "along a": 3.8, "along b": 22}, "electron_density_of_states_mass_mₑ": 5.2, "effective_density_of_conduction_states_at_300_K_per_cm3": 3e+20, "conduction_bottom_at": "Γ", "distance_to_the_next_conduction_band_eV": 0.0, "hole_mass_mₑ": 3.3, "hole_masses_by_direction_mₑ": {"along c": 2.1, "along a": 2.4, "along b": "over 50"}, "hole_density_of_states_mass_mₑ": 7.1, "effective_density_of_valence_states_at_300_K_per_cm3": 4.7e+20, "valence_top_at": "Γ", "distance_to_the_next_valence_band_eV": 0.0}, "structure": {"cell": {"a": 5.021, "b": 18.564, "c": 7.834}, "sites": [["K", "4c", 0, 0.2247, 0.25], ["Lu", "4c", 0, 0.9965, 0.25], ["Mo", "8d", 0.0216, 0.4007, 0.5088], ["O", "8d", 0.1038, 0.3144, 0.9855], ["O", "8d", 0.2361, 0.4046, 0.3301], ["O", "8d", 0.2431, 0.4083, 0.6865], ["O", "8d", 0.2467, 0.0337, 0.5034]], "relaxed_in": "r²SCAN", "starting_structure": "a measured one from the Crystallography Open Database"}, "ground_state": {"method": "r²SCAN", "program": "dft", "energy_above_hull_meV_per_atom": 0, "magnetic_order": "none"}, "notes_on_the_results": {"notes": ["Holes, whose edge lies at Γ: 2.06 mₑ along c, 2.40 along a and 410 along b, with a harmonic mean of 3.32. Their density-of-states mass, with all bands and valleys, is 7.07 mₑ. At the edge's own wavevector, the next band lies 0.01 eV lower. Among the states within 0.1 eV of the edge, that vertical distance falls to zero."], "on_the_method": {"known_error": "We have no test on bands as narrow as its electrons' and holes', whose masses depend strongly on the functional, and whose real carriers often hop as small polarons."}}, "run_times": {"this_property": ["r²SCAN single point with band energies, 5 runs (48 atoms, 18 k-points): from 21 s (bands at 24 k-points) to 5.6 min (bands at 320 k-points) on 16 vCPUs, summing to 11 min.", "BoltzTraP2, band interpolation and Boltzmann transport (48 atoms, 26 bands, 291 irreducible k-points): 7 s on 4 vCPUs (AMD EPYC).", "Together these used 3.0 vCPU-hours."]}}